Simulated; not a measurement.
{"title": "Na dissolved in Os", "series": ["Guests in Os, on the host's site", "Na in elemental metals, on the host's site"], "method": "Plane-wave PAW DFT in our DFT code, in a neutral periodic cell of the ideal crystal, of fixed size, at 0 K, with no zero-point energy or spin–orbit coupling. The learned potential PET-OMat-S 1.0 proposed starting structures, and gives none of the values. r²SCAN relaxed them with quicker settings: a 3×3×2 k-mesh, a smearing of 0.2 eV, coarser grids, larger cores for a host's late metals, and plane waves that fade out around 390 eV. r²SCAN's energies are single points at those structures, on a 6×6×5 mesh (interpolated from a coarser one) with that cutoff at 570 eV and a search for lower electronic and magnetic states, and are extrapolated from a smearing of 0.1 eV to none. PBEsol, RPBE and optB86b-vdW gave single points on the coarse mesh, with spin only where r²SCAN has moments and with those structures stretched to each one's own lattice, and take r²SCAN's correction for the mesh.", "definitions": "A solution energy is that of putting one guest atom in the crystal, and is positive where that costs energy. The guest comes from body-centred cubic Na. A removed host atom joins the host. A relaxation volume is by how much the defect would swell the crystal at a fixed shape (which the bulk modulus also assumes), from the cell's pressure. The strain energy is roughly what that swelling would take off the solution energy, and hasn't been taken off. A route's highest saddle includes the making of any vacancy, and so is its activation energy in equilibrium, along its easiest direction. Routes and sites that aren't listed aren't compared, and may be lower.", "known_errors": "These solution energies haven't been checked against measurements. In metals, solutes' activation energies by vacancies were on average 6% off the measured ones, and their differences 74%. That misses our mark for the differences. In tests, a final mesh 1.6 times as dense moved 9 solution energies by 0.03 eV on average (0.9% of their size, and 0.06 eV at most). Cells of twice the size moved 15 solution energies by 0.05 eV on average (1.4% of their size, and 0.19 eV at most). VASP in our DFT code's place moved 9 solution energies by 0.01 eV on average (0.3% of their size, and 0.03 eV at most).", "host": {"name": "Os", "structure": "hexagonal close-packed", "space_group": "P6_3/mmc (194)", "r²SCAN lattice constants, Å": [2.738, 2.738, 4.318], "r²SCAN bulk modulus, GPa": 427, "supercell": "96 sites, at least 10.95 Å from their images"}, "sites": {"on the Os site": {"solution energy, eV": {"r²SCAN": 3.6, "PBEsol": 3.85, "RPBE": 3.73, "optB86b-vdW": 3.57}, "agreement": "r²SCAN, PBEsol, RPBE and optB86b-vdW put it from 3.57 to 3.85 eV, a spread of 8% of r²SCAN's value.", "in r²SCAN": {"guest's nearest atoms' distances, Å": {"Os": [2.73, 2.73, 2.73, 2.73, 2.73, 2.73, 2.78, 2.78, 2.78, 2.78, 2.78, 2.78]}, "guest's Bader charge, e": 0.74, "guest's Bader volume, Å³": 5.8, "guest's moment, μB": 0.0, "relaxation volume, Å³": 2.2, "those distances in the perfect crystal, Å": {"Os": [2.68, 2.68, 2.68, 2.68, 2.68, 2.68, 2.74, 2.74, 2.74, 2.74, 2.74, 2.74]}, "guest's distance from the site, Å": 0.0, "largest move of a host atom, Å": 0.06, "strain energy of the fixed cell, eV": 0.0, "atoms around the guest (x y z from it, Å)": "Os -1.38 -0.80 -2.21; Os 1.38 -0.80 2.21; Os 0.00 1.59 2.21; Os 1.38 -0.80 -2.21; Os 0.00 1.59 -2.21; Os -1.38 -0.80 2.21; Os 1.39 -2.40 0.00; Os 2.78 0.00 0.00; Os -1.39 -2.40 0.00; Os 1.39 2.41 0.00; Os -2.78 0.00 0.00; Os -1.39 2.41 0.00"}}}, "compared": {"each route's highest saddle over the guest on its lowest site, eV": {"by vacancies": {"r²SCAN": 5.83, "PBEsol": 6.08, "RPBE": 5.41, "optB86b-vdW": 5.79}}}, "run_times": ["r²SCAN relaxation of the perfect supercell, in our DFT code (96 atoms): 90 s on 16 vCPUs (AMD EPYC).", "r²SCAN single points at the full cutoff, on the fine mesh with a search for lower electronic states, and on the coarse mesh, in our DFT code (96 atoms): 1,762 s on 16 vCPUs (AMD EPYC).", "single points in PBEsol, RPBE, optB86b-vdW, in our DFT code (96 atoms): 238 s on 8 vCPUs (AMD EPYC).", "relaxations of a reference crystal or molecule in each functional, in our DFT code, 4 runs (2 atoms): 8 to 22 s each on 8 vCPUs (AMD EPYC).", "a search for single sites' forms with the learned potential PET-OMat-S 1.0, which only proposes structures (96 atoms): 44 s on 4 vCPUs (AMD EPYC).", "r²SCAN relaxations of one site, in our DFT code (96 atoms): 169 s on 8 vCPUs (AMD EPYC 9755).", "r²SCAN single points at the full cutoff, on the fine mesh with a search for lower electronic states, and on the coarse mesh, in our DFT code (96 atoms): 46 s on one H100.", "single points in PBEsol, RPBE, optB86b-vdW, in our DFT code (96 atoms): 18 s on one H100."]}